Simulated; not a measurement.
{"formula": "Zr3AlN", "space_group": "Cmcm", "property": "surface energy and work function", "of": {"face": "(0 1 0)", "termination": "half a plane of Al, with 2 Zr at 1.45 Å beneath it as cut"}, "method": {"name": "r²SCAN on a slab", "program": "dft", "known_error": "In our r²SCAN tests, work functions were 0.2 eV too low on average and up to 0.7 (37 faces of 16 crystals), and five elements' mean surface energies within 21% of measurement; compounds' are untested."}, "notes": ["The surface stress is rough: in our test on one face of a metal, it went from 0.8 to 1.9 N/m with the mesh and the thickness.", "The cut leaves half of one plane on each side, and a face that ends in a whole plane can have very different values.", "The cut breaks 26.4 Zr–Al (2.88 to 2.98 Å) and 13.2 Zr–Zr (3.39 Å) bonds per nm², for the two new faces together.", "The slab is bare and stoichiometric. A learned potential (PET-OMat) chose its cut and starting positions, from which r²SCAN relaxed it. A reconstruction may have been missed, and no other thickness was tried."], "structure": {"cell": {"a": 3.37, "b": 11.539, "c": 8.996}, "sites": [["Zr", "4c", 0, 0.0451, 0.25], ["Zr", "8f", 0, 0.3733, 0.0423], ["Al", "4c", 0, 0.7474, 0.25], ["N", "4a", 0, 0, 0]], "relaxed_in": "r²SCAN", "starting_structure": "a calculated one from the Materials Project", "slab": {"atoms": 30, "thickness_A": 17.3, "surface_cell": {"a": 3.37, "b": 9.0, "gamma": 90.0}}}, "values": {"surface_energy_J_per_m2": 2.13, "work_function_eV": 4.73, "tensile_surface_stress_averaged_over_directions_N_per_m": 1.9, "outer_atoms_move_out_from_slab_middle_A": {"Al": 0.0}}, "ground_state": {"method": "r²SCAN", "program": "dft", "energy_above_hull_meV_per_atom": 0, "magnetic_order": "none"}, "notes_on_the_results": {"notes": ["Another cut of this face gives 2.05 J/m²."]}, "run_times": {"this_property": ["The learned potential PET-OMat, screening and relaxations of candidate slabs, 3 runs (at most 112 atoms): from 31 s (1 face) to 3.2 min (14 faces) on 16 vCPUs (AMD EPYC), summing to 4.9 min.", "r²SCAN relaxation in a fixed cell, 4 runs (cell with vacuum): from 2.1 min (30 atoms, 55 k-points, 5 steps) to 5.2 min (50 atoms, 25 k-points, 6 steps) on 16 vCPUs (AMD EPYC), summing to 12 min.", "r²SCAN single point, 7 runs: from 19 s (10 atoms, 1,456 k-points) to 1.7 min (50 atoms, 56 k-points, cell with vacuum) on 16 vCPUs, summing to 5.0 min.", "Together these used 5.8 vCPU-hours.", "These runs were for 4 cuts of its faces together."]}}